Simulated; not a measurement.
{"material": "amorphous Mg₀.₇Ta₀.₃O₁.₄₅ on GaN", "family": "amorphous insulators on GaN and silicon carbide", "design": {"channel": "GaN", "host": "Mg", "guest": "Ta", "share": 0.3, "nitrogen": 0}, "what": "one cell of amorphous Mg₀.₇Ta₀.₃O₁.₄₅", "formula": "Mg33Ta14O68", "method": "Quenched from the melt with the learned potential PET-MAD, which also gave the vibrations, and relaxed with its cell in r²SCAN (our DFT code). The gap with vibrations is from one snapshot, so its difference from the gap at rest is noisy. A gap is at Γ. It passes over one filled level for every 20 anions, and up to as many empty ones that are spread over fewer than ten atoms. The optical permittivity is from r²SCAN in VASP.", "check_against_measurements": {"summary": "Barriers for holes were compared with 18 photoemission values from three groups, mostly of simple oxides on GaN. A change of insulator within one group's values was 0.63 eV off, against 1.03 eV for predicting no change, but among the metal oxides alone it was hardly better than predicting no change. Barriers for electrons failed the same check (1.6 eV off, no better than no change), and oxynitrides, the interface's own dipole and the other properties are unchecked.", "properties": {"barrier for holes": {"bar": "missed, with an error in a change of 0.63 eV, where 0.5 was allowed and predicting no change gives 1.03", "least_change_taken_as_resolved": "0.65 eV"}}, "failed": {"barrier for electrons": "an error in a change of 1.63 eV, against a bar of 0.50 and 1.60 for predicting no change"}}, "known_limit": "Against 12 measured cases on GaN and SiC, ten of this method's conduction edges were within about 0.8 eV, as often high as low. MgO's was about 3 eV too low, and that of an oxide of Al and Ti 1.5 eV too high. So a change in the barrier for electrons between insulators was no better than predicting none.", "caveats": ["By our own rule, a cell is partly crystallised if its cations' strongest Bragg peak is over half a perfect crystal's. Glassy ones have 0.15 to 0.4 of it, and some lie between.", "The hybrid's gaps of these glasses can miss those of real films by about 2 eV either way. Silica's is 9.9 eV against a measured 8.9 (Afanas'ev and Stesmans, 2000), and MgO's barriers on GaN are 2.3 eV for holes and 0.1 for electrons, against a measured 1.2 and 2.8 (Supardan and colleagues, 2019)."], "quench_ps": 13.8, "partly_crystallised": false, "density_g_cm3": 5.1, "optical_permittivity_zz": 3.265, "gap_ev": {"r2scan": 4.31, "hse06": 5.377, "dielectric_dependent_pbe0": 6.656, "dielectric_dependent_pbe0_with_vibrations": 6.255}, "cations": {"Mg": {"anions_around": 4.758, "median_bond_angstrom": 2.025}, "Ta": {"anions_around": 5.643, "median_bond_angstrom": 1.969}}, "largest_force_left_ev_angstrom": 0.057, "structure_from_learned_potential": {"lattice_angstrom": [[11.293, 0.0, 0.0], [0.0, 11.293, 0.0], [0.0, 0.0, 11.293]], "sites_fractional": [["O", 0.4447, 0.2707, 0.2606], ["Ta", 0.8055, 0.6156, 0.8615], ["Ta", 0.02, 0.7736, 0.7505], ["O", 0.8472, 0.5173, 0.4607], ["Ta", 0.3161, 0.0255, 0.544], ["O", 0.3241, 0.5545, 0.8833], ["O", 0.7234, 0.2163, 0.9125], ["Mg", 0.6935, 0.1184, 0.0666], ["O", 0.0594, 0.4986, 0.5327], ["O", 0.0822, 0.0355, 0.1182], ["O", 0.9705, 0.711, 0.2054], ["O", 0.3298, 0.395, 0.4563], ["O", 0.9554, 0.9245, 0.6696], ["O", 0.5895, 0.3905, 0.8226], ["O", 0.0976, 0.3281, 0.9244], ["Mg", 0.1413, 0.5442, 0.854], ["Ta", 0.1277, 0.1872, 0.0417], ["O", 0.3287, 0.8948, 0.8896], ["O", 0.5825, 0.1567, 0.7245], ["Ta", 0.0525, 0.2911, 0.7567], ["Mg", 0.74, 0.6585, 0.4471], ["Mg", 0.1849, 0.9268, 0.9986], ["Mg", 0.0459, 0.1824, 0.4496], ["Ta", 0.4764, 0.4719, 0.4995], ["Mg", 0.3451, 0.4124, 0.7883], ["O", 0.1813, 0.8026, 0.1238], ["Mg", 0.5689, 0.9657, 0.7456], ["Mg", 0.6719, 0.8536, 0.2509], ["Mg", 0.9909, 0.4242, 0.0403], ["O", 0.4104, 0.1548, 0.4911], ["O", 0.996, 0.264, 0.1113], ["O", 0.7215, 0.6706, 0.2769], ["O", 0.9124, 0.3616, 0.7216], ["O", 0.8128, 0.0025, 0.9925], ["O", 0.35, 0.8709, 0.4877], ["Mg", 0.8345, 0.6179, 0.1618], ["O", 0.3355, 0.9777, 0.1189], ["O", 0.7653, 0.5261, 0.7178], ["O", 0.4794, 0.0823, 0.9476], ["Ta", 0.0062, 0.4529, 0.3785], ["O", 0.6368, 0.6357, 0.8537], ["Mg", 0.0778, 0.021, 0.7738], ["O", 0.5529, 0.7859, 0.3761], ["O", 0.4377, 0.4727, 0.6588], ["Mg", 0.4246, 0.1473, 0.1214], ["O", 0.747, 0.9845, 0.7352], ["O", 0.5388, 0.5303, 0.1033], ["O", 0.4896, 0.5008, 0.3207], ["Mg", 0.55, 0.6529, 0.2528], ["Mg", 0.7507, 0.3775, 0.4272], ["Mg", 0.597, 0.6819, 0.0097], ["Mg", 0.1858, 0.7145, 0.4615], ["O", 0.0646, 0.8798, 0.872], ["O", 0.2791, 0.5731, 0.1745], ["O", 0.8492, 0.7716, 0.801], ["Mg", 0.3413, 0.0764, 0.8369], ["O", 0.4325, 0.7301, 0.7003], ["Mg", 0.8632, 0.3002, 0.2163], ["Mg", 0.0619, 0.9256, 0.525], ["O", 0.9356, 0.4708, 0.2153], ["O", 0.1801, 0.4171, 0.7326], ["Ta", 0.4876, 0.7676, 0.5246], ["Ta", 0.801, 0.9513, 0.5791], ["O", 0.105, 0.8503, 0.3728], ["O", 0.6031, 0.8656, 0.5956], ["Mg", 0.2972, 0.5228, 0.3333], ["Mg", 0.7579, 0.8622, 0.9195], ["O", 0.5561, 0.7916, 0.1394], ["O", 0.183, 0.0931, 0.9051], ["O", 0.4227, 0.7259, 0.9896], ["O", 0.1744, 0.0125, 0.6301], ["O", 0.704, 0.0696, 0.4964], ["Ta", 0.5477, 0.2358, 0.8658], ["O", 0.7, 0.3697, 0.2571], ["Mg", 0.1893, 0.39, 0.559], ["O", 0.5508, 0.2782, 0.0571], ["Mg", 0.5715, 0.1773, 0.5522], ["O", 0.9046, 0.297, 0.393], ["O", 0.5843, 0.8806, 0.9061], ["Ta", 0.3437, 0.7327, 0.837], ["O", 0.5701, 0.0154, 0.1416], ["O", 0.975, 0.1505, 0.8054], ["O", 0.1274, 0.3356, 0.3728], ["Ta", 0.5506, 0.3805, 0.193], ["O", 0.3809, 0.2553, 0.8349], ["Mg", 0.3056, 0.2362, 0.3644], ["O", 0.7999, 0.1473, 0.1986], ["O", 0.2075, 0.0849, 0.3964], ["Mg", 0.8055, 0.0774, 0.3529], ["O", 0.5871, 0.6103, 0.5378], ["Mg", 0.3791, 0.5663, 0.0431], ["O", 0.1835, 0.708, 0.8006], ["O", 0.8459, 0.4751, 0.9528], ["O", 0.9809, 0.6026, 0.7801], ["O", 0.1251, 0.5866, 0.3341], ["O", 0.1066, 0.2404, 0.606], ["Mg", 0.7691, 0.3678, 0.8319], ["Mg", 0.1891, 0.9544, 0.2523], ["Mg", 0.8215, 0.0925, 0.8478], ["Mg", 0.9348, 0.8169, 0.3359], ["O", 0.4043, 0.0116, 0.685], ["Mg", 0.9037, 0.016, 0.1346], ["O", 0.2594, 0.2245, 0.124], ["O", 0.5962, 0.3517, 0.5028], ["Ta", 0.1226, 0.6564, 0.1609], ["O", 0.0846, 0.5717, 0.022], ["O", 0.8247, 0.8067, 0.4933], ["O", 0.0876, 0.7588, 0.5974], ["Ta", 0.4773, 0.9127, 0.0398], ["Mg", 0.5898, 0.541, 0.7224], ["O", 0.3585, 0.6341, 0.4674], ["O", 0.7765, 0.7012, 0.0146], ["Mg", 0.9165, 0.515, 0.63], ["O", 0.8267, 0.9262, 0.2647], ["O", 0.9295, 0.0384, 0.4778]]}, "structure_after_r2scan": {"lattice_angstrom": [[11.25, -0.021, 0.001], [-0.021, 11.383, 0.074], [0.001, 0.074, 11.246]], "sites_fractional": [["O", 0.4448, 0.2722, 0.2618], ["Ta", 0.8058, 0.6141, 0.8622], ["Ta", 0.0195, 0.7748, 0.7497], ["O", 0.8494, 0.5175, 0.4598], ["Ta", 0.3154, 0.0262, 0.543], ["O", 0.3245, 0.5566, 0.8817], ["O", 0.7237, 0.215, 0.9124], ["Mg", 0.6936, 0.1167, 0.0671], ["O", 0.0607, 0.4958, 0.5344], ["O", 0.0814, 0.0336, 0.1187], ["O", 0.9696, 0.711, 0.2043], ["O", 0.331, 0.3969, 0.4579], ["O", 0.9541, 0.9243, 0.6689], ["O", 0.5895, 0.3897, 0.8232], ["O", 0.0972, 0.3243, 0.9254], ["Mg", 0.1417, 0.5473, 0.8503], ["Ta", 0.1286, 0.1855, 0.0428], ["O", 0.3289, 0.8958, 0.8905], ["O", 0.583, 0.1556, 0.7253], ["Ta", 0.0528, 0.2893, 0.7577], ["Mg", 0.7429, 0.6584, 0.4499], ["Mg", 0.1835, 0.926, 0.9987], ["Mg", 0.0462, 0.1829, 0.4515], ["Ta", 0.4788, 0.472, 0.5001], ["Mg", 0.3452, 0.4134, 0.7906], ["O", 0.1821, 0.7974, 0.1194], ["Mg", 0.5677, 0.9629, 0.7419], ["Mg", 0.6684, 0.8595, 0.2496], ["Mg", 0.9932, 0.4233, 0.0406], ["O", 0.4094, 0.1567, 0.4917], ["O", 0.0017, 0.2645, 0.1171], ["O", 0.7221, 0.6716, 0.2798], ["O", 0.9131, 0.3608, 0.7208], ["O", 0.8106, 0.0005, 0.9922], ["O", 0.3505, 0.8736, 0.4873], ["Mg", 0.8334, 0.6173, 0.1647], ["O", 0.3353, 0.9747, 0.1212], ["O", 0.7654, 0.5259, 0.7182], ["O", 0.4793, 0.0828, 0.9515], ["Ta", 0.0078, 0.4527, 0.3799], ["O", 0.6364, 0.6359, 0.8526], ["Mg", 0.0763, 0.021, 0.7722], ["O", 0.5501, 0.7897, 0.3729], ["O", 0.4376, 0.4734, 0.6594], ["Mg", 0.4271, 0.1455, 0.1238], ["O", 0.7457, 0.9822, 0.7354], ["O", 0.5382, 0.5298, 0.1016], ["O", 0.4909, 0.501, 0.3209], ["Mg", 0.5515, 0.6537, 0.2548], ["Mg", 0.7519, 0.379, 0.427], ["Mg", 0.5962, 0.6814, 0.0085], ["Mg", 0.185, 0.7164, 0.4599], ["O", 0.0641, 0.8799, 0.8711], ["O", 0.2762, 0.5693, 0.1743], ["O", 0.8486, 0.77, 0.8006], ["Mg", 0.3418, 0.0766, 0.8377], ["O", 0.4327, 0.7335, 0.6998], ["Mg", 0.8648, 0.3005, 0.217], ["Mg", 0.0594, 0.9253, 0.523], ["O", 0.9389, 0.4718, 0.2146], ["O", 0.1795, 0.4172, 0.735], ["Ta", 0.4866, 0.7675, 0.5219], ["Ta", 0.7979, 0.9502, 0.5781], ["O", 0.104, 0.8521, 0.3708], ["O", 0.6047, 0.8643, 0.5929], ["Mg", 0.2978, 0.5257, 0.3356], ["Mg", 0.7575, 0.8614, 0.9172], ["O", 0.557, 0.7899, 0.1379], ["O", 0.1818, 0.0933, 0.9042], ["O", 0.4213, 0.7257, 0.9903], ["O", 0.1727, 0.0108, 0.6281], ["O", 0.7018, 0.0693, 0.4955], ["Ta", 0.5478, 0.2353, 0.8652], ["O", 0.7015, 0.3711, 0.2562], ["Mg", 0.1915, 0.3901, 0.5616], ["O", 0.5517, 0.2774, 0.0579], ["Mg", 0.5712, 0.1778, 0.5522], ["O", 0.9053, 0.2988, 0.3945], ["O", 0.5827, 0.8812, 0.906], ["Ta", 0.3435, 0.7351, 0.8371], ["O", 0.5721, 0.0111, 0.1452], ["O", 0.9734, 0.1488, 0.8049], ["O", 0.1291, 0.336, 0.3742], ["Ta", 0.551, 0.3808, 0.1918], ["O", 0.3807, 0.2551, 0.8342], ["Mg", 0.3044, 0.2394, 0.3659], ["O", 0.8014, 0.1485, 0.197], ["O", 0.207, 0.0861, 0.3956], ["Mg", 0.8044, 0.0772, 0.3522], ["O", 0.5868, 0.6118, 0.5358], ["Mg", 0.3774, 0.5668, 0.043], ["O", 0.1834, 0.711, 0.7994], ["O", 0.8465, 0.4727, 0.9527], ["O", 0.9812, 0.6033, 0.7796], ["O", 0.1243, 0.5891, 0.3358], ["O", 0.1101, 0.2399, 0.6078], ["Mg", 0.7697, 0.3678, 0.8325], ["Mg", 0.1908, 0.9575, 0.2538], ["Mg", 0.8189, 0.0916, 0.8466], ["Mg", 0.9333, 0.8157, 0.3339], ["O", 0.4034, 0.0125, 0.6851], ["Mg", 0.9027, 0.0153, 0.1341], ["O", 0.2625, 0.2203, 0.1229], ["O", 0.5983, 0.3531, 0.5061], ["Ta", 0.1207, 0.6541, 0.1588], ["O", 0.0842, 0.5714, 0.0188], ["O", 0.8256, 0.8073, 0.4937], ["O", 0.0843, 0.7585, 0.5954], ["Ta", 0.477, 0.9116, 0.0408], ["Mg", 0.5897, 0.5405, 0.7235], ["O", 0.3587, 0.6373, 0.4659], ["O", 0.7762, 0.6984, 0.0146], ["Mg", 0.9179, 0.515, 0.6313], ["O", 0.8258, 0.9275, 0.2656], ["O", 0.9284, 0.0403, 0.4778]]}, "run_times": ["r²SCAN and HSE06 on the channel's crystal in our DFT code (4 atoms): 11 s on 16 vCPUs (Intel Xeon).", "melt, quench and vibrations of the glass with PET-MAD, 6 runs (115 atoms): 2,219 to 2,625 s each on 4 vCPUs (AMD EPYC).", "r²SCAN relaxation of the glass in our DFT code, 6 runs (115 atoms): 159 to 523 s each on 16 vCPUs (AMD EPYC).", "levels of the glass in our DFT code, once with HSE06 and twice with dielectric-dependent PBE0, 6 runs (115 atoms): 299 to 588 s each on 16 vCPUs (AMD EPYC).", "melt and quench of the insulator on the channel with PET-MAD, 10 runs (292 atoms): 970 to 1,974 s each on 16 vCPUs (AMD EPYC, Intel Xeon).", "r²SCAN relaxation of the stack in our DFT code, 10 runs (382 atoms): 326 to 544 s each on 16 vCPUs (AMD EPYC)."]}